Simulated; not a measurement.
{"what": "the C 1s and Si 2p XPS lines at a defect", "defect": "a vacancy of O", "place": "0.6 Å into the amorphous SiO₂ from interface 2, the C face, (000-1), of 4H-SiC under nitrided SiO₂", "stack": "nitrided SiO₂ on the polar faces of 4H-SiC", "series": ["XPS lines: the O vacancy in a stack of nitrided SiO₂ on the polar faces of 4H-SiC, by its depth at interface 2, the C face, (000-1), of 4H-SiC under nitrided SiO₂"], "model": "The clean cell has 283 atoms and is 11.1 × 11.1 Å in the plane. It repeats 15 Å of 4H-SiC and 12 Å of amorphous SiO₂, with no vacuum. In the plane the 4H-SiC has r²SCAN's lattice constant (a = 3.078 Å). The film is one small, fully bonded network of about 2.3 g/cm³, which stands in for the glass. It has five N atoms near interface 1, but its band edges and permittivity are taken as the pure oxide's. Interface 1 has six Si–O and five Si–N bonds to the film, with one C adatom on three Si. Interface 2 has three C–Si and three C–O bonds to the film, with eight threefold N atoms in place of C. The cell is one of 48 networks that were annealed by switching bonds under a model of springs, with three H atoms on chosen sorts of site. The learned potential PET-MAD relaxed the lowest, and r²SCAN chose among eight for a low energy, a clean gap, a small field in the channel and a usual density. The cell was aged until 47 anneals and pushes with PET-MAD proposed nothing that r²SCAN put 0.01 eV lower. r²SCAN then relaxed its atoms and its period. A real interface has many local structures, and this is only one.", "method": "XPS binding energies by ΔSCF in VASP 6.6.1, with plane waves to 420 eV and PAW potentials, in the screened hybrid HSE06, the meta-GGA r²SCAN and the GGA PBEsol, each self-consistent. A binding energy is the total energy with one core electron taken from one atom, less the ground state's, with the atoms held. The valence electrons relax about the hole. The hole is spherical and has no spin, and the other core electrons are frozen, so there are no multiplets, spin–orbit splittings, satellites or widths. The structures were relaxed beforehand in our DFT code's HSE06. The runs have the one k-point (¼, ¼, ¼). The electron leaves the cell, and the hole's periodic images are removed by this study's own solution of Komsa and Pasquarello's model, with the layers' calculated optical permittivities. That leaves a lone hole at its nearest interface, with the thick layer on each side going on for ever, and with any layer of under 8.5 Å between them as it is. No layer has free carriers. The defect has the lowest form that a search found near its site, from starts that were built by rule or proposed by learned potentials. It's named as it was built, and its bonds show what it became. Only a few of the added and near atoms have a hole. Most near ones were picked for a bond to an added atom or for the largest change of their potential in our DFT code, so they aren't typical. Each charge has the spin that a search for lower electronic states found in our DFT code, and keeps it with the hole. Of the charges that stayed at the defect, those given are up to three that HSE06 has lowest as the Fermi level crosses the gap of 4H-SiC, with the one at its top, and the neutral one of a bare O vacancy. None under −4 was tried, and those over +4 only for some impurities and added protons. The defect's own images are removed by that model too, with static permittivities, and its cell is lined up with the clean stack at the far atoms. The PAW files are C, H, N, O and Si_GW. VASP's warning from BRMIX comes once, as a charged cell's run starts from neutral atoms' densities, and is harmless there. Where mixing didn't settle, a run went on by direct minimisation, and any error from FEXCP is that first try's.", "known_errors": "Against measurements, this study's HSE06 values (r²SCAN's at metals) were off on average by 0.32 eV (28.4%) in 55 shifts of atoms at interfaces or defects (with the right sign in 50 of the 51 of 0.3 eV or more), 0.33 eV (12.1%) in 16 shifts between layers (with the right sign in 16 of the 16 of 0.3 eV or more) and 0.42 eV (42% of a typical shift of 1 eV) in 38 lines counted from another element's or from a metal's Fermi level. Our marks are 25% with nine right signs in ten for each of the first two groups, and 0.5 eV for the third. By those, the first misses. Without GeO₂'s values, whose miss led us to change Ge's PAW file, the first group was 0.29 eV (26.6%) off, and the first misses. 49 more measured values have no calculated one. A measured peak's assignment to a bonding is itself often inferred, and some were measured on another shell, as Ga's and Ge's 3d. Of the shifts in the first two groups, Si's 36 were 0.20 eV (10.8%) off. As a test of the frozen core, HSE06's shifts between gas molecules were set against all-electron ΔSCF in PySCF: C 1s was, on average over 6 shifts, 0.09 eV (2%) off, mostly too large; Si 2p was, on average over 5 shifts, 0.26 eV (12%) too large. In r²SCAN, a cell of twice the area moved six shifts in three clean stacks by up to 0.04 eV (4% of a shift of 1 eV), and a 4 × 4 mesh of k-points by up to 0.01. A shift between two layers includes this model's interface dipole. Its error can only be judged from the band offsets, which have the functional's own error too. Over this study's defects the size checks average 0.02, 0.03 and 0.07 eV at charges 0, ±1 and ±2 (about 9, 3 and 6% of the initial-state changes), though far-reaching forms have none. At ±3 and ±4, where few have one, the correction for the defect's images averages 0.4 eV (25%). No higher charge has one, so those are the least sure. ", "conventions": "A shift is positive where the binding energy is higher, and counts from a layer's mean line in the clean stack: C 1s and Si 2p from that of the 4H-SiC. A mean line is that of the layer's regular inner atoms, with their mean initial state and the mean screening of up to three of them. A shift's initial-state part is that of the core's Kohn–Sham level in the ground state, and its final-state part is the rest, which comes from how the hole is screened. Each binding energy is calculated as a difference from the same line in a gas, and put on an absolute scale by the measured C 1s at 290.91 eV in CH₄ (as given in Huang, J. Chem. Theory Comput., 20, 7990, 2024) and Si 2p at 107.3 eV in SiH₄ (as given in Ozaki, arXiv:1607.05544, 2016). A shift uses no measured value. The valence edge of 4H-SiC is its bulk's, at the layer's middle in the clean stack, in each functional's own bands, and a crystal's includes spin–orbit coupling. Its distance from this cell's last filled level is our DFT code's, with r²SCAN's for PBEsol. A measurement from the Fermi level is higher by that level's height over the edge. An IAO charge is an atom's charge in our DFT code's intrinsic atomic orbitals, in HSE06, without the hole. Atoms keep their numbers in the clean stack. A depth counts from the plane that divides two layers, which an interface's own atoms can lie on either side of. Interface 1 is the Si face, (0001), of 4H-SiC under nitrided SiO₂. Interface 2 is the C face, (000-1), of 4H-SiC under nitrided SiO₂. Added atoms follow the last. A change is an atom's binding energy with the defect, less its own in the clean stack. Places in Å count from the defect's centre, with z across the layers. A size check is what a cell of twice the area, relaxed again, would add to a line's initial-state part, going by the potential at that atom in our DFT code's HSE06. The values don't include it.", "mean_lines_of_the_clean_stack": [{"line": "Si 2p", "layer": "4H-SiC", "inner_atoms": 60, "of_which_a_hole_counts_in_the_mean": 1, "shift_eV": "the zero", "Si 2p binding energy from the valence edge of 4H-SiC, eV": {"HSE06": 99.23, "r²SCAN": 99.57, "PBEsol": 99.78}, "standard_deviation_of_their_initial_state_shifts_in_PBEsol_eV": 0.13, "slope_of_the_layer's_initial_state_shifts_along_z_in_PBEsol_eV_per_nm": -0.12, "part of the line that is screening by the other layers, in the continuum model, eV": 0.04}, {"line": "C 1s", "layer": "4H-SiC", "inner_atoms": 60, "of_which_a_hole_counts_in_the_mean": 1, "shift_eV": "the zero", "C 1s binding energy from the valence edge of 4H-SiC, eV": {"HSE06": 281.51, "r²SCAN": 281.8, "PBEsol": 282.26}, "standard_deviation_of_their_initial_state_shifts_in_PBEsol_eV": 0.09, "slope_of_the_layer's_initial_state_shifts_along_z_in_PBEsol_eV_per_nm": -0.12, "part of the line that is screening by the other layers, in the continuum model, eV": 0.04}, {"line": "Si 2p", "layer": "amorphous SiO₂", "inner_atoms": 17, "of_which_a_hole_counts_in_the_mean": 3, "shift_eV": {"HSE06": 2.66, "r²SCAN": 2.72, "PBEsol": 2.51}, "Si 2p binding energy from the valence edge of 4H-SiC, eV": {"HSE06": 101.89, "r²SCAN": 102.29, "PBEsol": 102.29}, "standard_deviation_of_their_initial_state_shifts_in_PBEsol_eV": 0.18, "slope_of_the_layer's_initial_state_shifts_along_z_in_PBEsol_eV_per_nm": -0.11, "part of the line that is screening by the other layers, in the continuum model, eV": -0.16}], "the_same_atoms_in_the_clean_stack": [{"atom": "C10", "place": "0.8 Å into the 4H-SiC from interface 2", "bonds_angstrom": {"O233": 1.423, "Si28": 1.915, "Si23": 1.936, "Si26": 1.948}, "iao_charge": -0.55, "C 1s shift, eV": {"HSE06": 2.31, "r²SCAN": 2.29, "PBEsol": 2.21}, "parts_of_PBEsol's_shift_eV": {"initial_state": 1.97, "final_state": 0.24}}, {"atom": "Si192", "place": "2.0 Å into the amorphous SiO₂ from interface 2", "bonds_angstrom": {"O230": 1.607, "O233": 1.608, "O283": 1.612, "O242": 1.622}, "iao_charge": 1.82, "Si 2p shift, eV": {"HSE06": 2.24, "r²SCAN": 2.29, "PBEsol": 2.11}, "parts_of_PBEsol's_shift_eV": {"initial_state": 0.81, "final_state": 1.3}}, {"atom": "Si28", "place": "1.4 Å into the 4H-SiC from interface 2", "bonds_angstrom": {"N14": 1.78, "N15": 1.815, "C43": 1.873, "C10": 1.915}, "iao_charge": 1.26, "Si 2p shift, eV": {"HSE06": 0.97, "r²SCAN": 0.96, "PBEsol": 0.9}, "parts_of_PBEsol's_shift_eV": {"initial_state": 0.69, "final_state": 0.21}}], "with_the_defect": [{"charge": "0", "net_spin_moment_mu_B": 0, "Fermi levels at which our DFT code's HSE06 has it lowest of the charges that stayed at the defect, in eV over the valence edge of 4H-SiC where that layer comes nearest, in a gap of 3.13 eV": [0.0, 3.13], "place": "0.6 Å into the amorphous SiO₂ from interface 2", "new_bonds_angstrom": {"C10–Si192": 1.96}, "atoms_with_a_hole": [{"atom": "C10", "which": "1.2 Å from the defect's centre", "place": "0.6 Å into the 4H-SiC from interface 2", "bonds_angstrom": {"Si23": 1.941, "Si28": 1.953, "Si26": 1.958, "Si192": 1.962}, "iao_charge": -1.06, "C 1s shift, eV": {"HSE06": 1.03, "r²SCAN": 1.0, "PBEsol": 0.97}, "parts_of_PBEsol's_shift_eV": {"initial_state": 0.94, "final_state": 0.03}, "change_eV": {"HSE06": -1.27, "r²SCAN": -1.29, "PBEsol": -1.24}, "parts_of_PBEsol's_change_eV": {"initial_state": -1.03, "final_state": -0.21}, "size_check_eV": 0.04}, {"atom": "Si192", "which": "1.0 Å from the defect's centre", "place": "1.4 Å into the amorphous SiO₂ from interface 2", "bonds_angstrom": {"O230": 1.619, "O242": 1.639, "O283": 1.64, "C10": 1.962}, "iao_charge": 1.66, "Si 2p shift, eV": {"HSE06": 2.2, "r²SCAN": 2.23, "PBEsol": 2.07}, "parts_of_PBEsol's_shift_eV": {"initial_state": 1.16, "final_state": 0.91}, "change_eV": {"HSE06": -0.04, "r²SCAN": -0.06, "PBEsol": -0.04}, "parts_of_PBEsol's_change_eV": {"initial_state": 0.35, "final_state": -0.39}, "size_check_eV": 0.03}, {"atom": "Si28", "which": "2.5 Å from the defect's centre", "place": "1.3 Å into the 4H-SiC from interface 2", "bonds_angstrom": {"N14": 1.781, "N15": 1.819, "C43": 1.916, "C10": 1.953}, "iao_charge": 1.25, "Si 2p shift, eV": {"HSE06": 1.3, "r²SCAN": 1.29, "PBEsol": 1.22}, "parts_of_PBEsol's_shift_eV": {"initial_state": 1.02, "final_state": 0.2}, "change_eV": {"HSE06": 0.34, "r²SCAN": 0.33, "PBEsol": 0.32}, "parts_of_PBEsol's_change_eV": {"initial_state": 0.33, "final_state": -0.01}, "size_check_eV": 0.03}], "near_atoms_angstrom": {"Si192": [-0.68, 0.02, -0.74], "C10": [-0.31, 0.24, 1.17], "O230": [0.58, -0.28, -1.71], "O242": [-1.36, 1.43, -1.22], "O283": [-1.73, -1.19, -1.08], "Si28": [1.42, 0.8, 1.9], "Si23": [-0.75, -1.47, 1.99], "Si26": [-1.55, 1.58, 1.88], "Si206": [1.65, 0.65, -2.51], "N9": [0.52, -2.65, 1.56], "N14": [2.66, -0.44, 1.59], "O271": [2.81, 0.97, -1.47], "N15": [1.78, 2.53, 1.47], "N7": [-2.41, -1.98, 1.61], "O248": [0.97, 2.06, -2.77], "Si219": [-2.95, 1.69, -1.36], "Si25": [2.2, -2.13, 2.03]}, "PBEsol's initial-state changes of the near atoms' lines, with no hole, eV": {"Si192 2p": 0.35, "C10 1s": -1.03, "O230 1s": 0.07, "O242 1s": 0.08, "O283 1s": -0.01, "Si28 2p": 0.33, "Si23 2p": 0.15, "Si26 2p": 0.12, "Si206 2p": 0.1, "N9 1s": 0.04, "N14 1s": 0.04, "O271 1s": -0.05, "N15 1s": 0.03, "N7 1s": -0.11, "O248 1s": -0.02, "Si219 2p": 0.08, "Si25 2p": 0.01}}], "agreement_of_the_functionals_on_the_changes": {"margin": 0.1, "all methods": {"on_each_atom's_sign": {"agree": 2, "disagree": 0, "too_close_to_tell": 1}, "on_each_pair's_order": {"agree": 3, "disagree": 0}}, "r²SCAN against HSE06": {"on_each_atom's_sign": {"agree": 2, "disagree": 0, "too_close_to_tell": 1}, "on_each_pair's_order": {"agree": 3, "disagree": 0}, "mean_difference": -0.0167, "mean_absolute_difference_as_percent_of_the_mean_size": 3.0, "mean_absolute_difference_in_changes_between_atoms_as_percent_of_their_mean_size": 0.6}, "PBEsol against HSE06": {"on_each_atom's_sign": {"agree": 2, "disagree": 0, "too_close_to_tell": 1}, "on_each_pair's_order": {"agree": 3, "disagree": 0}, "mean_difference": 0.00333, "mean_absolute_difference_as_percent_of_the_mean_size": 3.0, "mean_absolute_difference_in_changes_between_atoms_as_percent_of_their_mean_size": 3.1}}, "median minutes for one hole on 32 CPUs, with each functional starting from the last one's orbitals": {"PBEsol": 2.7, "r²SCAN": 3.8, "HSE06": 18.6}, "run_times": ["single points of the ground state in VASP, in PBEsol, then r²SCAN, then HSE06, 2 runs (282 to 283 atoms): 2,005 to 2,586 s each on 32 vCPUs (AMD EPYC, Intel Xeon).", "single points with a core hole in VASP, in PBEsol, then r²SCAN, then HSE06, 11 runs (282 to 283 atoms): 1,312 to 2,020 s each on 32 vCPUs (AMD EPYC, Intel Xeon)."]}